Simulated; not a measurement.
{"formula": "Ba3BiP", "space_group": "Pnma", "property": "large polarons", "method": {"name": "r²SCAN+rVV10, by Fröhlich's model and Feynman's solution of it, from the band masses, the Born charges and the vibrations at Γ, with the response to a field in r²SCAN", "program": "dft", "known_error": "In our tests on six simple semiconductors and halides, the electrons' coupling lay within 20% of the value that follows from measurements in five (listed by Devreese, arXiv:cond-mat/0004497) and was half of it in CuCl (whose measured phonon we took from memory), and holes, edges of d or f bands and compounds of Pb, Bi or Po weren't tested."}, "notes": ["Spin–orbit coupling is left out. Where an edge is made of the levels of Bi, other than s levels, it can change that carrier's mass severalfold, and the other values change with the mass.", "Masses are in electron masses, at the polar phonons' energy from each band edge, and α is the Fröhlich coupling. The model leaves out short-range forces, which can trap a carrier whatever its α.", "Here k is in the reciprocal vectors of the cell that is given."], "caution": "Some of these results are doubtful; see the notes after them.", "values": {"electron_frohlich_coupling": null, "electron_polaron_binding_meV": null, "electron_polaron_mass_m_e": null, "hole_frohlich_coupling": null, "hole_polaron_binding_meV": null, "hole_polaron_mass_m_e": null, "mean_longitudinal_polar_phonon_meV": null}, "structure": {"cell": {"a": 8.824, "b": 11.883, "c": 8.239}, "sites": [["Ba", "4c", 0.0473, 0.25, 0.1125], ["Ba", "8d", 0.1937, 0.0573, 0.6896], ["Bi", "4c", 0.427, 0.25, 0.9758], ["P", "4a", 0, 0, 0]], "relaxed_in": "r²SCAN+rVV10", "starting_structure": "a guess, made by putting other elements into another crystal's structure, and relaxing or resizing it with learned potentials"}, "ground_state": {"method": "r²SCAN+rVV10", "program": "dft", "energy_above_hull_meV_per_atom": 0, "magnetic_order": "none"}, "notes_on_the_results": {"notes": ["A polar vibration is so soft that the coupling depends on small errors in the forces. The lowest polar one lies at 34 cm⁻¹, and its kinetic energy is 78% Ba and 20% Bi. Adding (2.5 meV)² to the square of each vibration's energy changes the coupling by more than our limit of 8%.", "ε∞ is 7.93 and ε₀ is 18.4, and 1/ε∞ − 1/ε₀, as a mean over directions, is 0.0716. The longitudinal polar modes that screen most lie between 5 and 30 meV. One mean stands for them only roughly. Of all this, only ε∞ counts as a value.", "Electrons, at Γ: the conductivity mass is 0.21, and α uses ⟨√m⟩² = 0.21. Summed over the polar modes, α is 1.02, and with a mean phonon of 15 meV the length √(ħ/2mω) is 34.5 Å. The polaron is bound by 16.1 meV, and its mass is 0.25. None of these numbers for the electrons counts as a value, since they rest on that soft vibration.", "Holes, at Γ: the conductivity mass is 0.92, and α uses ⟨√m⟩² = 1.0. Summed over the polar modes, α is 2.30, and with a mean phonon of 15 meV the length √(ħ/2mω) is 15.6 Å. The polaron is bound by 36.5 meV, and its mass is 1.6. With the band's anisotropy, the coupling is taken to add to the polaron's mass as α = 2.59 would in a round band. By direction and band, the masses run from about 0.56 to 2.0 or more, so one mass stands for them only roughly. Another valley at the zone-boundary point k = (0.5, 0, 0.5), 0.10 eV further from the gap, is left out. None of these numbers for the holes counts as a value, since they rest on that soft vibration.", "With so narrow a calculated gap, ε∞ and a light band's mass can be far off, and the polarons' values with them.", "The remaining notes are on the crystal's structure and ground state.", "Learned potentials relaxed some other structures of this formula and put them higher, and DFT didn't calculate them, so one may still be lower.", "Spin–orbit coupling narrows the gap in r²SCAN+rVV10 little, if at all. In our tests on such compounds of Pb, Bi or Po, that gap was typically 20 to 30% narrower than HSE06's, which may itself be too wide."]}, "run_times": {"this_property": ["r²SCAN+rVV10 finite-difference Γ-point phonons with their ground state (20 atoms, 36 k-points): 9.1 min on 16 vCPUs (Intel Xeon).", "r²SCAN DFPT permittivity and Born charges with their ground state (20 atoms, 36 k-points, further k-points of its own for the field's response): 94 s on 16 vCPUs (AMD EPYC).", "r²SCAN+rVV10 single point with band energies, 3 runs (20 atoms, 36 k-points): from 16 s (bands at 4 k-points) to 46 s (bands at 56 k-points) on 16 vCPUs (Intel Xeon), summing to 83 s.", "Together these used 3.2 vCPU-hours."]}}